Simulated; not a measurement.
{"property": "XPS core-level shifts at a defect", "host": "diamond", "formula": "C", "space_group": "Fd-3m", "defect": "an interstitial C next to an interstitial C", "symbol": "C_i–C_i(0)", "charge": 0, "series": ["Core-level shifts of the host's atoms around native defects in diamond"], "method": "Every value is calculated by DFT, and not measured, in the plane-wave PAW program VASP 6.6.1. The cell has 216 sites, on a lattice from r²SCAN in our DFT code, with one mean-value k-point, a cutoff of 410 eV and the PAW files C. The start is the lowest state of this charge in an earlier search of many sites, shapes and spins, in r²SCAN and HSE06. Its relaxation is in the meta-GGA r²SCAN, as a closed shell. That state's bonds, charges and core levels are used to choose at most three atoms, within 5.5 Å of the defect. On that structure, r²SCAN, the screened hybrid HSE06 and the GGA PBEsol give each one's binding energy as the difference of two total energies (ΔSCF), without and with a whole core hole. Its electron leaves the cell, the valence electrons relax, and the atoms and the other core electrons are held. The hole has no spin, and there is no spin–orbit coupling. Such an energy holds a constant of the PAW file, so only its shift is given, from a reference in the same supercell. Our own code aligns each cell with the perfect one by its far atoms' core levels, and takes out the potential of a charged defect's images, as Kumagai and Oba's point charges (Phys. Rev. B 89, 195205) in the crystal's calculated static permittivity. The warm-ups start from neutral atoms' density, which in a charged cell draws a harmless warning from VASP's mixer (BRMIX).", "definitions": "A positive shift is to a higher binding energy. It's that between two peaks of one sample, with one Fermi level, in the limit of few defects. A defect that moves the Fermi level also moves all the peaks together, which isn't counted. A charged defect's own potential is counted, with no screening by free carriers or by a nearby defect of the other sign. The initial-state part is from the Kohn–Sham core level in the ground state, and the screening part is the rest, which is negative where the electrons screen the hole better than at the reference. The final state is the one that an SCF with a closed shell reached, and there are no satellites, widths or intensities. Few atoms lie beside a dilute defect, so a shift doesn't show that its peak could be seen. A small v is a vacancy.", "lab_check": "This method missed its lab check, whose mark was a mean miss of 25%. On 36 shifts of a host's atom with one or two known bonds changed, r²SCAN's mean miss was 0.63 eV, or 56% of the measured shifts' mean size (59% in HSE06 and 52% in PBEsol). Of the 34 that were measured at 0.3 eV or more, it gave 33 the right sign and 1 almost no shift, but it gave the smaller shift of Si–H in silicon the wrong sign. All are lines of O, C, Si, Ge or As, so no metal's line was checked, and none was measured at a lone defect in a bulk crystal. They are of the same bond at a surface, at an interface or in a film, where its strain, screening and charge differ. Our shift was too large in 13 of the 14 where our defect was charged (mostly O–H), and too small in 15 of the 22 where it was neutral. On 6 shifts between two forms of a guest, mostly in heavily doped or implanted samples, r²SCAN's mean miss was 2.55 eV (89%), with every sign right. Most of that miss is from two shifts in SiO₂ between forms of opposite charge, which it made about 2.5 times too large.", "known_error": "In our tests in r²SCAN, a cell about twice as large moved 35 shifts at 16 charged defects by a mean 0.02 eV (1.5% of their mean size) and at most 0.08, and 12 shifts at 6 neutral ones by a mean 0.04 eV (6%) and at most 0.15, at a deep defect in silicon. A cutoff of 600 eV with harder PAW files for the light elements moved 20 shifts by a mean 0.01 eV (0.7%). Like atoms' core levels in the perfect cells differ by up to 0.04 eV, and mostly by under 0.01, so a shift of under 0.1 eV means little. Searching 61 defects again, with three times the random moves, found a lower state at 7 of their 183 stable charges (4%).", "notes": ["With one k-point, atoms that should be alike beside a deep defect in silicon can differ in their places and shifts, and the most shifted of them is the one given. This host has shown the same error."], "lines": [{"line": "C 1s", "atom": "C2", "which": "part of the defect itself, on no site of C's own or sharing one", "neighbours_in_r²SCAN": "3 C at 1.29 to 1.40 Å", "against": "the line of C in the perfect crystal", "shift_eV": {"r²SCAN": -2.44, "HSE06": -2.52, "PBEsol": -2.36}, "agreement_between_methods": "The three methods agree on the sign. They span 0.16 eV, or 7% of their mean size.", "parts_in_r²SCAN_eV": {"initial_state": -2.34, "screening": -0.1}, "alignment_and_images_included_in_r²SCAN_eV": 0.11, "reference_sites_in_r²SCAN": [{"neighbours": "4 C at 1.54 Å"}]}, {"line": "C 1s", "atom": "C17", "which": "of the C at and around the defect, the one with the largest positive initial-state shift, which is on or near a site of its own, 2.4 Å from the nearest part of the defect", "neighbours_in_r²SCAN": "4 C at 1.56 to 1.62 Å", "against": "the line of C in the perfect crystal", "shift_eV": {"r²SCAN": 0.19, "HSE06": 0.25, "PBEsol": 0.21}, "agreement_between_methods": "The three methods agree on the sign. They span 0.06 eV, or 28% of their mean size.", "parts_in_r²SCAN_eV": {"initial_state": 0.4, "screening": -0.21}, "alignment_and_images_included_in_r²SCAN_eV": 0.11, "reference_sites_in_r²SCAN": [{"neighbours": "4 C at 1.54 Å"}]}], "structure_in_r²SCAN": {"shape": "One C lies 0.86 Å from a 4-fold site of C, with 3 C at 1.29 to 1.37 Å. One C lies 0.96 Å from a 4-fold site of C, with 4 C at 1.38 to 1.76 Å. One C lies 0.82 Å from a 4-fold site of C, with 3 C at 1.29 to 1.40 Å. A 4-fold site of C is empty, 1.44 Å from the C, 1.05 Å from the C and 1.37 Å from the C. Of the host's other atoms, these have drawn together: C–C from 2.52 to 1.53 Å. Of the host's other atoms, these have drawn apart: C–C from 1.54 to 2.35 Å, C–C from 1.54 to 2.39 Å and C–C from 1.54 to 2.43 Å.", "largest_force_eV_per_Å": 0.03, "triplet_above_the_closed_shell_at_this_structure_and_k_point_eV": 3.28, "nearest_and_most_shifted_atoms": {"columns": "atom, x, y and z (Å from the defect's middle), and initial-state shift (eV; C 1s) from its own site in the perfect crystal, or for one of the defect's own atoms from its reference", "rows": ["C1 1.121 0.739 0.145 -0.76", "C2 -0.721 -0.806 0.298 -2.34", "C3 -0.790 0.077 -0.636 -2.26", "C4 -0.117 1.229 -0.504 -1.13", "C5 -0.168 -0.575 1.524 -0.97", "C6 -1.581 -0.217 -1.716 -0.78", "C7 0.915 0.510 1.491 -0.82", "C8 -1.542 -1.904 0.020 -0.69", "C9 2.196 1.780 -0.013 -0.36", "C10 1.410 -0.770 -0.711 +0.17", "C11 -2.479 -1.055 -0.829 -0.38", "C12 -1.315 1.880 0.273 +0.20", "C13 -1.383 0.070 2.151 -0.17", "C14 -0.526 -0.964 -2.541 -0.03", "C15 -0.518 -2.724 -0.760 -0.04", "C16 3.147 0.909 -0.795 -0.26", "C17 -2.231 0.884 1.106 +0.40"]}, "primitive_cell_Å": ["0.0000 1.7799 -1.7799", "-1.7799 -1.7799 0.0000", "0.0000 1.7799 1.7799"], "supercell_matrix": [[-3, 0, 3], [-3, 0, -3], [-3, -6, -3]], "nearest_image_Å": 10.7}, "run_times": ["r²SCAN relaxation in VASP, with core levels and a triplet's single point (218 atoms): 424 s on 16 vCPUs (AMD EPYC).", "r²SCAN relaxation of the perfect cell in VASP, with core levels and Bader charges (216 atoms): 156 s on 16 vCPUs (AMD EPYC).", "r²SCAN single point in VASP, and its Bader charges in critic2 (216 atoms): 141 s on 16 vCPUs (AMD EPYC).", "r²SCAN single points without a core hole and with each, in VASP, from a semilocal warm-up, 2 runs (216 to 218 atoms): 201 to 230 s each on 16 vCPUs (AMD EPYC).", "HSE06 single point without a core hole, in VASP, from a semilocal warm-up, 2 runs (216 to 218 atoms): 333 to 385 s each on 16 vCPUs (AMD EPYC).", "HSE06 single point with a core hole, in VASP, from a semilocal warm-up, 3 runs (216 to 218 atoms): 317 to 437 s each on 16 vCPUs (AMD EPYC, Intel Xeon).", "PBEsol single points without a core hole and with each, in VASP, from a semilocal warm-up, 2 runs (216 to 218 atoms): 156 to 211 s each on 16 vCPUs (AMD EPYC).", "PBEsol single point without a core hole, in VASP, from a semilocal warm-up (216 atoms): 80 s on 16 vCPUs (AMD EPYC)."]}